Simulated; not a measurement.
{"molecule": "WOBr2", "what": "How dibromooxotungsten ionises, takes up an electron and breaks into ions, in the gas", "formula": "Br2OW", "about": "Each species is calculated as one molecule in vacuum, in its lowest form found. Molecules are chosen to fill series, and some have never been made.", "series": ["The ions of MOBr2, in the gas", "The ions of W(O)X2, in the gas", "The ions of WOₙBr2, in the gas", "The ions of WOBrₙ, in the gas", "Ions by the loss of O from MOBr2, in the gas", "Ions by the loss of O from W(O)X2, in the gas", "Ions by the loss of O from WOBrₙ, in the gas", "Ions by the loss of Br from MOBr2, in the gas", "Ions by the loss of X from W(O)X2, in the gas", "Ions by the loss of Br from WOₙBr2, in the gas", "Ions by the loss of Br from WOBrₙ, in the gas"], "method": {"program": "PySCF 2.15.1, with density fitting. Our own code converges most of its orbitals, by direct minimisation, moves the atoms, and does some of its sums in a faster order.", "structures": "Relaxed in ωB97X-D3(BJ) and def2-TZVP (def2-SVP on C and H past 12 atoms), with core potentials beyond Kr, and with diffuse s and p functions for an anion. Differences of its forces gave the harmonic vibrations. Hirshfeld's charges and spins rest on spherical, spin-restricted Hartree–Fock atoms in their ground configurations, with fractional fillings.", "search": "A neutral's shapes, conformers and spins were searched with the learned potential OrbMol-v2, and then with DFT. Each ion was relaxed in its likely spins, first in def2-SVP, from the neutral's structure, from forms that the potential proposed and, with up to 8 atoms, from stretched and bent ones. It's the lowest form that any start reached, even if its bonds changed. Other isomers weren't searched for, and may lie lower.", "energies": "Differences of single points on those structures, with all electrons and scalar relativity (X2C), in x2c-TZVPPall with diffuse s, p and d functions (on H, x2c-TZVPall with a diffuse s). Each electronic state is the lowest found in ωB97X-D3(BJ), and the other methods start from it. Open shells are unrestricted, and so is a singlet where that was found to lower it. The main method is ωB97M-V, whose VV10 term is added after convergence, and B2GP-PLYP is a double hybrid. Each species has the spin that is lowest in ωB97M-V, unless all three other functionals put another lower. PBE0, and r²SCAN more so, tend to spread a hole or an extra electron too widely, which makes such ions too stable. An anion counts only if it holds its electron, in ωB97M-V and at its own structure, since the energy of one that doesn't depends on the basis.", "CCSD(T)": "On BHandHLYP's determinant of the same state, in x2c-QZVPPall with diffuse s to f functions (on H, x2c-TZVPPall with diffuse s and p). The empty orbitals are cut to the natural ones with fillings over about 10⁻⁴, and MP2 adds the rest. The valence is correlated, with the outer core of groups 1 to 12 and the filled d shell of groups 13 and 14. It isn't extrapolated to a complete basis.", "shared_terms": "Every method's value includes the same spin–orbit shift, from two-component X2C with Boettger's screening, in a split-valence basis, with 30% exact and 70% non-collinear Slater exchange, whose spin part is scaled where a transition metal's spin would otherwise change. In tests that scaling itself lowered a state by up to 0.14 eV (2% of an ionisation energy), and which states had it isn't recorded. The shift can also miss much of a degenerate level's lowering, which matters most in small radicals of heavy metals. Adiabatic values and thresholds are for 0 K, with the same unscaled zero-point energies. Vertical ones have none. An affinity is positive where the anion lies below the neutral.", "neutrals_whose_search_was_refined_in_PBE0-D3(BJ)_in_dft": ["WOBr2", "WBr2"]}, "checks_against_measurements": ["On 24 measured vertical ionisation energies of transition metals' compounds (d⁰ and d¹⁰ halides and oxides, metallocenes and two carbonyls), ωB97M-V is off by a mean of 0.22 eV (2.3%), which passes the limit of 5% that was set beforehand, as do its trends. It had no case like this one, so this counts as unchecked.", "On 23 measured adiabatic ionisation energies of transition metals' compounds (small oxides, carbonyls, Cp compounds and three monofluorides), ωB97M-V is off by a mean of 0.22 eV (2.9%), which passes the limit of 5% that was set beforehand, as do its trends. It had no case like this one, so this counts as unchecked.", "On 36 measured adiabatic electron affinities of transition metals' compounds (mostly oxides and carbonyls, with only two halides), ωB97M-V is off by a mean of 0.20 eV (9.8%), which passes the limit of 12% that was set beforehand, as do its trends. It had no case like this one, so this counts as unchecked.", "On 14 measured vertical detachment energies (two thirds of them of metal halides' closed-shell anions), ωB97M-V is off by a mean of 0.13 eV (2.7%), but that is too few to judge. It gave no value for 1 more. Its mean signed error is -2.0%, and its largest is 0.22 eV. Its differences between related molecules are 17% off, and 5 of the 5 that are clearly not zero have the right sign. The other methods' mean errors are PBE0-D3(BJ) 11.1% on 14, r²SCAN-D4 15.0% on 14, B2GP-PLYP-D3(BJ) 5.4% on 14, CCSD(T) 1.2% on 14.", "On 16 measured thresholds of dissociative ionisation (of halomethanes, three hydrides and three carbonyls), ωB97M-V is off by a mean of 0.25 eV (2.1%), which passes the limit of 3% that was set beforehand, as do its trends. It had no case like this one, so this counts as unchecked.", "Vertical affinities and the other thresholds have no check of their own."], "check_of_the_search": "120 of these molecules, of up to 25 atoms, were drawn at random and calculated again from other starts, with twice the search. Of 63 main-group ones, 59 kept their ionisation energies and adiabatic affinity within 0.05 eV (about 0.5% of an ionisation energy), and in 1 a value changed by over 0.2 eV or only one search found the ion. Of 57 with a transition metal, 54 kept their ionisation energies and adiabatic affinity within 0.05 eV (about 0.5% of an ionisation energy), and in none a value changed by over 0.2 eV or only one search found the ion.", "check_in_a_second_code": "Psi4 1.11 repeated ωB97M-V's single points for 56 small molecules drawn at random, from its own first guess and with no search for the electronic state. Of 99 adiabatic ionisation energies and affinities, 88 agree within 0.02 eV (about 0.2% of an ionisation energy, or 1% of an affinity), and 9 differ by over 0.1 eV. In 8 of those Psi4's total energies are the higher, as they would be if it stopped in a higher state. The median difference is 0.3 meV. ", "doubts": ["Some of these results are doubtful; see the notes after them."], "ionisation": {"vertical_ionisation_energy": {"eV": {"ωB97M-V": 8.87, "PBE0-D3(BJ)": 8.73, "r²SCAN-D4": 8.52, "B2GP-PLYP-D3(BJ)": 8.51, "CCSD(T)": 8.62}, "agreement": "They agree on its sign, and span 0.36 eV (4% of ωB97M-V's).", "of_which_eV": {"spin–orbit": 0.02}}, "adiabatic_ionisation_energy": {"eV": {"ωB97M-V": 8.62, "PBE0-D3(BJ)": 8.49, "r²SCAN-D4": 8.32, "B2GP-PLYP-D3(BJ)": 8.31, "CCSD(T)": 8.48}, "agreement": "They agree on its sign, and span 0.31 eV (4% of ωB97M-V's).", "of_which_eV": {"zero-point": 0.01, "spin–orbit": 0.0}}, "the_ion's_relaxation_from_the_neutral's_structure_in_ωB97M-V_eV": -0.25, "the_orbital_that_is_emptied_in_ωB97M-V": {"percent_on": {"W 5d": 67, "Br 4p": 31}, "rms_radius_Å": 1.8, "without_that_electron_it_is_a": "doublet"}}, "attachment": {"vertical_electron_affinity": {"eV": {"ωB97M-V": 2.01, "PBE0-D3(BJ)": 1.83, "r²SCAN-D4": 1.8, "B2GP-PLYP-D3(BJ)": 1.94, "CCSD(T)": 2.0}, "agreement": "They agree on its sign, and span 0.21 eV (10% of ωB97M-V's).", "of_which_eV": {"spin–orbit": -0.01}}, "adiabatic_electron_affinity": {"eV": {"ωB97M-V": 2.07, "PBE0-D3(BJ)": 1.88, "r²SCAN-D4": 1.85, "B2GP-PLYP-D3(BJ)": 2.01, "CCSD(T)": 2.09}, "agreement": "They agree on its sign, and span 0.24 eV (12% of ωB97M-V's).", "of_which_eV": {"zero-point": 0.01, "spin–orbit": -0.01}}, "anion's_vertical_detachment_energy": {"eV": {"ωB97M-V": 2.14, "PBE0-D3(BJ)": 1.96, "r²SCAN-D4": 1.92, "B2GP-PLYP-D3(BJ)": 2.06, "CCSD(T)": 2.12}, "agreement": "They agree on its sign, and span 0.22 eV (10% of ωB97M-V's).", "of_which_eV": {"spin–orbit": 0.0}}, "the_ion's_relaxation_from_the_neutral's_structure_in_ωB97M-V_eV": -0.05, "the_extra_electron's_orbital_in_the_relaxed_anion_in_ωB97M-V": {"percent_on": {"W 5d": 68, "W 6s": 29}, "rms_radius_Å": 1.6, "without_that_electron_it_is_a": "triplet"}}, "breaking": {"a_threshold_is": "The least energy that an electron has to bring, for two parts at rest in their lowest forms. An ion can appear later than that, since no barrier or rate of breaking is calculated, and attachment happens only at the molecule's resonances, which aren't calculated either. A negative threshold means that the step gives out energy. To break a bond into neutrals or an ion pair, an electron usually has to excite the molecule first, which can take several eV more than the energy given. Only the breaks that are listed were calculated, and another, such as one within a ligand or the loss of H2 or HX, may need less.", "breaks": [{"parts": [{"species": "WBr2", "name": "tungsten dibromide", "spins": {"WBr2": "quintet", "WBr2⁺": "quartet", "WBr2⁻": "sextet"}, "in_ωB97M-V_eV": {"adiabatic ionisation energy": 7.94, "adiabatic electron affinity": 2.0}}, {"species": "O", "name": "oxygen atom", "spins": {"O": "triplet", "O⁺": "quartet", "O⁻": "doublet"}, "in_ωB97M-V_eV": {"adiabatic ionisation energy": 13.79, "adiabatic electron affinity": 1.47}}], "thresholds": [{"bond dissociation energy at 0 K": "WOBr2 → WBr2 + O", "eV": {"ωB97M-V": 7.57, "PBE0-D3(BJ)": 7.48, "r²SCAN-D4": 7.83, "B2GP-PLYP-D3(BJ)": 7.91, "CCSD(T)": 7.71}, "agreement": "They agree on its sign, and span 0.43 eV (6% of ωB97M-V's).", "of_which_eV": {"zero-point": -0.09, "spin–orbit": 0.06}}, {"dissociative ionisation": "e⁻ + WOBr2 → WBr2⁺ + O + 2 e⁻", "eV": {"ωB97M-V": 15.51, "PBE0-D3(BJ)": 15.34, "r²SCAN-D4": 15.58, "B2GP-PLYP-D3(BJ)": 15.66, "CCSD(T)": 15.55}, "agreement": "They agree on its sign, and span 0.32 eV (2% of ωB97M-V's).", "of_which_eV": {"zero-point": -0.08, "spin–orbit": 0.04}, "dissociation_energy_of_WOBr2⁺_into_these_in_ωB97M-V_eV": 6.89}, {"dissociative ionisation": "e⁻ + WOBr2 → WBr2 + O⁺ + 2 e⁻", "eV": {"ωB97M-V": 21.36, "PBE0-D3(BJ)": 21.31, "r²SCAN-D4": 21.51, "B2GP-PLYP-D3(BJ)": 21.56, "CCSD(T)": 21.21}, "agreement": "They agree on its sign, and span 0.35 eV (2% of ωB97M-V's).", "of_which_eV": {"zero-point": -0.09, "spin–orbit": 0.06}, "dissociation_energy_of_WOBr2⁺_into_these_in_ωB97M-V_eV": 12.73}, {"dissociative attachment": "e⁻ + WOBr2 → WBr2⁻ + O", "eV": {"ωB97M-V": 5.57, "PBE0-D3(BJ)": 5.43, "r²SCAN-D4": 5.82, "B2GP-PLYP-D3(BJ)": 5.95, "CCSD(T)": 5.62}, "agreement": "They agree on its sign, and span 0.52 eV (9% of ωB97M-V's).", "of_which_eV": {"zero-point": -0.09, "spin–orbit": 0.14}, "dissociation_energy_of_WOBr2⁻_into_these_in_ωB97M-V_eV": 7.64}, {"dissociative attachment": "e⁻ + WOBr2 → WBr2 + O⁻", "eV": {"ωB97M-V": 6.1, "PBE0-D3(BJ)": 6.12, "r²SCAN-D4": 6.34, "B2GP-PLYP-D3(BJ)": 6.54, "CCSD(T)": 6.32}, "agreement": "They agree on its sign, and span 0.44 eV (7% of ωB97M-V's).", "of_which_eV": {"zero-point": -0.09, "spin–orbit": 0.06}, "dissociation_energy_of_WOBr2⁻_into_these_in_ωB97M-V_eV": 8.17}, {"ion pair": "e⁻ + WOBr2 → WBr2⁺ + O⁻ + e⁻", "eV": {"ωB97M-V": 14.04, "PBE0-D3(BJ)": 13.98, "r²SCAN-D4": 14.09, "B2GP-PLYP-D3(BJ)": 14.28, "CCSD(T)": 14.15}, "agreement": "They agree on its sign, and span 0.30 eV (2% of ωB97M-V's).", "of_which_eV": {"zero-point": -0.08, "spin–orbit": 0.04}}]}, {"parts": [{"species": "WOBr", "name": "bromooxotungsten", "spins": {"WOBr": "quartet", "WOBr⁺": "triplet", "WOBr⁻": "triplet"}, "in_ωB97M-V_eV": {"adiabatic ionisation energy": 8.42, "adiabatic electron affinity": 1.99}}, {"species": "Br", "name": "bromine atom", "spins": {"Br": "doublet", "Br⁺": "triplet", "Br⁻": "singlet"}, "in_ωB97M-V_eV": {"adiabatic ionisation energy": 11.71, "adiabatic electron affinity": 3.23}}], "thresholds": [{"bond dissociation energy at 0 K": "WOBr2 → WOBr + Br", "eV": {"ωB97M-V": 3.99, "PBE0-D3(BJ)": 4.05, "r²SCAN-D4": 4.13, "B2GP-PLYP-D3(BJ)": 4.16, "CCSD(T)": 3.97}, "agreement": "They agree on its sign, and span 0.19 eV (5% of ωB97M-V's).", "of_which_eV": {"zero-point": -0.03, "spin–orbit": -0.11}}, {"dissociative ionisation": "e⁻ + WOBr2 → WOBr⁺ + Br + 2 e⁻", "eV": {"ωB97M-V": 12.41, "PBE0-D3(BJ)": 12.45, "r²SCAN-D4": 12.47, "B2GP-PLYP-D3(BJ)": 12.41, "CCSD(T)": 12.37}, "agreement": "They agree on its sign, and span 0.10 eV (1% of ωB97M-V's).", "of_which_eV": {"zero-point": -0.02, "spin–orbit": -0.14}, "dissociation_energy_of_WOBr2⁺_into_these_in_ωB97M-V_eV": 3.78}, {"dissociative ionisation": "e⁻ + WOBr2 → WOBr + Br⁺ + 2 e⁻", "eV": {"ωB97M-V": 15.7, "PBE0-D3(BJ)": 15.8, "r²SCAN-D4": 15.95, "B2GP-PLYP-D3(BJ)": 15.83, "CCSD(T)": 15.65}, "agreement": "They agree on its sign, and span 0.30 eV (2% of ωB97M-V's).", "of_which_eV": {"zero-point": -0.03, "spin–orbit": -0.16}, "dissociation_energy_of_WOBr2⁺_into_these_in_ωB97M-V_eV": 7.07}, {"dissociative attachment": "e⁻ + WOBr2 → WOBr⁻ + Br", "eV": {"ωB97M-V": 2.0, "PBE0-D3(BJ)": 2.37, "r²SCAN-D4": 2.61, "B2GP-PLYP-D3(BJ)": 2.29, "CCSD(T)": 2.05}, "agreement": "They agree on its sign, and span 0.61 eV (30% of ωB97M-V's).", "of_which_eV": {"zero-point": -0.05, "spin–orbit": -0.14}, "dissociation_energy_of_WOBr2⁻_into_these_in_ωB97M-V_eV": 4.06}, {"dissociative attachment": "e⁻ + WOBr2 → WOBr + Br⁻", "eV": {"ωB97M-V": 0.76, "PBE0-D3(BJ)": 0.79, "r²SCAN-D4": 0.81, "B2GP-PLYP-D3(BJ)": 0.93, "CCSD(T)": 0.71}, "agreement": "They agree on its sign, and span 0.22 eV (29% of ωB97M-V's).", "of_which_eV": {"zero-point": -0.03, "spin–orbit": 0.05}, "dissociation_energy_of_WOBr2⁻_into_these_in_ωB97M-V_eV": 2.82}, {"ion pair": "e⁻ + WOBr2 → WOBr⁺ + Br⁻ + e⁻", "eV": {"ωB97M-V": 9.18, "PBE0-D3(BJ)": 9.18, "r²SCAN-D4": 9.15, "B2GP-PLYP-D3(BJ)": 9.18, "CCSD(T)": 9.11}, "agreement": "They agree on its sign, and span 0.07 eV (1% of ωB97M-V's).", "of_which_eV": {"zero-point": -0.02, "spin–orbit": 0.02}}]}], "notes": ["In ωB97M-V the lowest dissociative ionisation here is e⁻ + WOBr2 → WOBr⁺ + Br + 2 e⁻, at 12.41 eV. It's the lowest in the other methods too.", "In ωB97M-V the lowest dissociative attachment here is e⁻ + WOBr2 → WOBr + Br⁻, at 0.76 eV. It's the lowest in the other methods too."]}, "structures": [{"species": "WOBr2", "spin": "triplet", "⟨S²⟩_in_ωB97M-V": 2.01, "spins_relaxed": ["singlet", "triplet"], "electronic_energies_of_other_low_spins_over_this_one_eV": {"singlet": {"ωB97M-V": 0.08, "PBE0-D3(BJ)": 0.17, "r²SCAN-D4": 0.05, "B2GP-PLYP-D3(BJ)": 0.09, "note": "This is a mixture of spins (⟨S²⟩ is 0.64 in ωB97M-V), so the pure singlet's gap may differ much."}}, "in_ωB97X-D3(BJ)": {"parts": [{"part": "W", "count": 1, "Hirshfeld_charge_e": 0.55, "Hirshfeld_spin": 1.84}, {"part": "O", "count": 1, "distances_Å": {"W–O": 1.671}, "Hirshfeld_charge_e": -0.28, "Hirshfeld_spin": -0.04}, {"part": "Br", "count": 2, "distances_Å": {"W–Br": 2.412}, "Hirshfeld_charge_e": -0.13, "Hirshfeld_spin": 0.1}], "angles_degrees": {"Br–W–Br": [123], "Br–W–O": [119]}, "zero_point_energy_eV": 0.124, "harmonic_wavenumbers_cm⁻¹": "68 93 176 265 310 1087", "atoms_Å": "W 0.000 0.000 0.000; O 0.651 -0.985 -1.182; Br 0.174 2.391 -0.268; Br -1.073 -1.032 1.897"}}, {"species": "WOBr2⁺", "spin": "doublet", "⟨S²⟩_in_ωB97M-V": 0.76, "spins_relaxed": ["doublet", "quartet"], "starts_relaxed": {"by the learned potential": 24, "by DFT": 9}, "in_ωB97X-D3(BJ)": {"parts": [{"part": "W", "count": 1, "Hirshfeld_charge_e": 0.84, "Hirshfeld_spin": 0.98}, {"part": "O", "count": 1, "distances_Å": {"W–O": 1.652}, "Hirshfeld_charge_e": -0.17, "Hirshfeld_spin": -0.02}, {"part": "Br", "count": 2, "distances_Å": {"W–Br": 2.318}, "Hirshfeld_charge_e": 0.16, "Hirshfeld_spin": 0.02}], "angles_degrees": {"Br–W–Br": [123], "Br–W–O": [112]}, "zero_point_energy_eV": 0.137, "harmonic_wavenumbers_cm⁻¹": "56 106 225 312 371 1135", "atoms_Å": "W 0.000 0.000 0.000; O 0.670 -0.982 -1.147; Br 0.838 2.160 -0.085; Br -0.418 -1.121 1.985"}}, {"species": "WOBr2⁻", "spin": "doublet", "⟨S²⟩_in_ωB97M-V": 0.76, "spins_relaxed": ["doublet", "quartet"], "electronic_energies_of_other_low_spins_over_this_one_eV": {"quartet": {"ωB97M-V": 0.45, "PBE0-D3(BJ)": 0.33, "r²SCAN-D4": 0.35, "B2GP-PLYP-D3(BJ)": 0.57}}, "starts_relaxed": {"by the learned potential": 40, "by DFT": 16}, "in_ωB97X-D3(BJ)": {"parts": [{"part": "W", "count": 1, "Hirshfeld_charge_e": 0.04, "Hirshfeld_spin": 0.89}, {"part": "O", "count": 1, "distances_Å": {"W–O": 1.685}, "Hirshfeld_charge_e": -0.39, "Hirshfeld_spin": -0.02}, {"part": "Br", "count": 2, "distances_Å": {"W–Br": 2.464}, "Hirshfeld_charge_e": -0.32, "Hirshfeld_spin": 0.07}], "angles_degrees": {"Br–W–Br": [129], "Br–W–O": [115]}, "zero_point_energy_eV": 0.117, "harmonic_wavenumbers_cm⁻¹": "61 115 174 226 272 1047", "atoms_Å": "W 0.000 0.000 0.000; O 0.592 -0.992 -1.226; Br 0.254 2.421 -0.383; Br -1.000 -1.174 1.922"}}], "notes_on_the_results": {"doubts": ["CCSD(T) is unsure, since its triples move it by 0.68 eV for e⁻ + WOBr2 → WBr2⁻ + O (and over 0.6 eV for 2 more thresholds).", "The singlet of WOBr2 lies too close to its triplet to be sure of its spin.", "The quartet of WBr2⁻ lies too close to its sextet to be sure of its spin.", "The methods disagree on the spin of WOBr⁻: the singlet is lower in r²SCAN-D4, by up to 0.06 eV. The relaxed WOBr⁻ is taken as the triplet in every method."]}, "run_times": ["ωB97X-D3(BJ) relaxations of a neutral species, with its vibrations, and its single points in four functionals and with spin–orbit coupling, and its ions at that structure, its Hartree–Fock orbitals and its dipole in small fields, in PySCF (4 atoms): 735 s on 8 vCPUs (AMD EPYC).", "CCSD(T) in a quadruple-zeta basis, in PySCF, 6 runs (4 atoms): 445 to 900 s each on 16 vCPUs (AMD EPYC, Intel Xeon).", "search over the ions' shapes, conformers and spins, with the learned potential OrbMol-v2, 3 runs (3 to 4 atoms): 25 to 29 s each on 4 vCPUs (AMD EPYC).", "ωB97X-D3(BJ) relaxations of a cation, with its vibrations, and its single points in four functionals and with spin–orbit coupling, in PySCF (4 atoms): 776 s on 8 vCPUs (AMD EPYC).", "ωB97X-D3(BJ) relaxations of an anion, with its vibrations, and its single points in four functionals and with spin–orbit coupling, in PySCF (4 atoms): 1,510 s on 8 vCPUs (AMD EPYC).", "ωB97X-D3(BJ) relaxations of a neutral species, with its vibrations, and its single points in four functionals and with spin–orbit coupling, and its ions at that structure, its Hartree–Fock orbitals and its dipole in small fields, in PySCF, 4 runs (1 to 3 atoms): 18 to 1,425 s each on 4 vCPUs (AMD EPYC).", "CCSD(T) in a quadruple-zeta basis, in PySCF, 12 runs (3 atoms): 197 to 436 s each on 8 vCPUs (AMD EPYC, Intel Xeon).", "ωB97X-D3(BJ) relaxations of a cation, with its vibrations, and its single points in four functionals and with spin–orbit coupling, in PySCF, 4 runs (1 to 3 atoms): 7 to 691 s each on 4 vCPUs (AMD EPYC).", "ωB97X-D3(BJ) relaxations of an anion, with its vibrations, and its single points in four functionals and with spin–orbit coupling, in PySCF, 4 runs (1 to 3 atoms): 10 to 1,070 s each on 4 vCPUs (AMD EPYC).", "CCSD(T) in a quadruple-zeta basis, in PySCF, 6 runs (1 atoms): 5 to 16 s each on 4 vCPUs (AMD EPYC).", "search over shapes, conformers and spins, with the learned potential OrbMol-v2 (3 atoms): 14 s on 4 vCPUs (AMD EPYC)."]}